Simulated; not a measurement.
{"formula": "CaInBr3", "space_group": "Cmcm", "property": "Seebeck coefficient against doping and temperature", "of": {"carriers": "electrons"}, "method": {"name": "Boltzmann equation at a constant relaxation time, on HSE06's bands with spin–orbit coupling, as our own script fitted them to its levels and r²SCAN's", "program": "The DFT code and BoltzTraP2 26.3.1", "known_error": "In our only tests with gaps over 1 eV in r²SCAN, on three oxides and TiCoSb, whose gaps reach 2.2 eV, it fell short of all 14 measured coefficients, typically by a third. Our checks add no k-points between the lines that a note describes, so a value can occasionally be off by several times what they show, above all where many bands cross near an edge, as in a supercell."}, "notes": ["Each mass is that of one parabolic band with as many electrons and the same conductivity or Seebeck coefficient.", "The values without an axis are for grains of all orientations side by side.", "While one sign of carrier conducts, the coefficient depends on how the relaxation time changes with energy, and not on its length. The second set of values has scattering in proportion to the density of states, which in doped crystals missed measurements by more, nearly always falling short, and sometimes had the wrong sign.", "Doping only moves the Fermi level in the static crystal's bands, which is crude at 10²¹ per cm³. Phonon drag and polarons are left out, and whether the crystal can be so doped or so heated isn't calculated.", "The remaining notes are on the crystal's structure and ground state.", "The gap of a halide in r²SCAN+rVV10 is typically 25 to 35% too narrow, by our tests."], "structure": {"cell": {"a": 4.223, "b": 13.864, "c": 10.828}, "sites": [["Ca", "4a", 0, 0, 0], ["In", "4c", 0, 0.2601, 0.25], ["Br", "4c", 0, 0.9328, 0.25], ["Br", "8f", 0, 0.3626, 0.5469]], "relaxed_in": "r²SCAN+rVV10", "starting_structure": "a calculated one from the Materials Project"}, "values": {"net_doping_per_cm3": [1e+18, 1e+19, 1e+20, 1e+21], "seebeck_coefficient_microvolt_per_K": {"300 K": [-401, -212, -97, -73], "600 K": [-562, -369, -214, -117], "900 K": [-673, -477, -294, -145]}, "seebeck_coefficient_with_scattering_by_density_of_states_microvolt_per_K": {"300 K": [-350, -162, -16, 5], "600 K": [-454, -259, -84, 3], "900 K": [-536, -339, -152, -29]}, "seebeck_coefficient_by_axis_microvolt_per_K": {"a": {"300 K": [-404, -216, -116, -88], "600 K": [-594, -402, -250, -135], "900 K": [-708, -511, -326, -162]}, "b": {"300 K": [-401, -211, -81, -44], "600 K": [-533, -339, -176, -84], "900 K": [-632, -435, -252, -116]}, "c": {"300 K": [-398, -208, -87, -60], "600 K": [-543, -349, -192, -95], "900 K": [-645, -448, -265, -120]}}, "conductivity_over_relaxation_time_1e18_per_ohm_m_s": {"300 K": [0.057, 0.56, 4.5, 21], "600 K": [0.04, 0.39, 3.3, 21], "900 K": [0.028, 0.27, 2.6, 19]}, "conductivity_over_relaxation_time_by_axis_1e18_per_ohm_m_s": {"a": {"300 K": [0.064, 0.64, 5.5, 37], "600 K": [0.051, 0.5, 4.6, 37], "900 K": [0.042, 0.42, 4.0, 36]}, "b": {"300 K": [0.056, 0.55, 4.3, 13], "600 K": [0.036, 0.35, 2.7, 12], "900 K": [0.021, 0.21, 1.8, 11]}, "c": {"300 K": [0.049, 0.48, 3.7, 14], "600 K": [0.032, 0.31, 2.5, 13], "900 K": [0.02, 0.2, 1.8, 12]}}, "fermi_level_above_the_conduction_band_bottom_eV": {"300 K": [-0.06, 0.01, 0.13, 0.26], "600 K": [-0.19, -0.07, 0.07, 0.24], "900 K": [-0.37, -0.19, -0.01, 0.21]}, "conductivity_mass_in_electron_masses": {"300 K": [0.5, 0.51, 0.63, 1.3], "600 K": [0.71, 0.73, 0.86, 1.4], "900 K": [1.0, 1.0, 1.1, 1.5]}, "seebeck_mass_in_electron_masses": {"300 K": [0.49, 0.5, 0.75, 2.5], "600 K": [0.85, 0.88, 1.2, 2.2], "900 K": [1.3, 1.4, 1.5, 1.9]}, "highest_power_factor_over_relaxation_time_1e10_W_per_m_K2_s": {"300 K": 12, "600 K": 28, "900 K": 41}, "doping_at_that_power_factor_per_cm3": {"300 K": 7e+20, "600 K": 9e+20, "900 K": 9e+20}, "seebeck_coefficient_at_that_power_factor_microvolt_per_K": {"300 K": -84, "600 K": -124, "900 K": -150}, "with_a_coefficient_of_at_least_100_microvolt_per_K": {"highest_power_factor_over_relaxation_time_1e10_W_per_m_K2_s": {"300 K": 3.8}, "doping_at_that_power_factor_per_cm3": {"300 K": 8e+19}, "seebeck_coefficient_at_that_power_factor_microvolt_per_K": {"300 K": -100}}, "gap_of_these_bands_eV": 3.71}, "ground_state": {"method": "r²SCAN+rVV10", "program": "dft", "energy_above_hull_meV_per_atom": 0, "magnetic_order": "none"}, "notes_on_the_results": {"notes": ["The bands are r²SCAN's, corrected by a fit to HSE06's own levels at 52 k-points. Near the edges the fit misses a point that is left out of it by about 2 meV, on average.", "The bands have a gap of 3.71 eV, against a gap of 3.30 eV in r²SCAN with spin–orbit coupling.", "Within 0.3 eV of their bottom, the conduction bands have minima at the zone-boundary point k = (0, 1, 0) (one valley) and at the zone-boundary point k = (0.5, 0.5, 0.5) (2 valleys, shared by 2 bands, 0.20 eV higher). Here k is in the reciprocal axes of the conventional cell. Valleys with a barrier of under 15 meV between them count as one. Where two bands cross, the interpolation can make the crossing look like a valley.", "The sums count the calculated bands' states within 1.2 eV of the band edges, with BoltzTraP2's limit on the Fermi function's argument (fd._FD_XMAX) set to 60. For the second set, our script finds the mean squared velocity at each energy in bins of 0.005 meV, on up to eight randomly shifted k-meshes.", "BoltzTraP2 interpolated the bands from 401 k-points that symmetry leaves distinct, and misses further points near the edges by about 1 meV. The crystal's lattice planes lie up to 10.8 Å apart, so each k-point near a band edge was put on a line of 12 across the zone, at right angles to those planes. As a check, the sums were repeated with lines of half as many, and with a Fourier series that is smoother from one line to the next, each time with other random shifts. That changes the given tables of Seebeck coefficients and conductivities by 4% or less, with a coefficient's size taken as at least 86 μV/K and at most 500.", "The highest power factor is sought among the dopings of 10¹⁷ to 10²¹ per cm³ that give the coefficient the carriers' own sign, and leave the Fermi level within 0.5 eV of the gap. At 300 K its coefficient is under 100 μV/K in size, so the carriers' own conduction of heat would leave a poor thermoelectric.", "The remaining notes are on the crystal's structure and ground state.", "An estimate puts this formula's other structure higher. It rests on a stored DFT result in the DFT code's r²SCAN, shifted by a fit to the scale of the DFT code's r²SCAN+rVV10. Only the shift depends on a structure that a learned potential relaxed."]}, "run_times": {"this_property": ["r²SCAN single point, 2 runs (10 atoms): 7 s (48 k-points) and 12 s (144 k-points) on 4 vCPUs (AMD EPYC).", "r²SCAN single point with band energies, 2 runs (10 atoms, 48 k-points): 9 s (bands at 8 k-points) and 15 s (bands at 52 k-points) on 4 vCPUs (AMD EPYC).", "r²SCAN+SOC single point with band energies, 5 runs (10 atoms, 48 k-points): from 8 s (bands at 6 k-points) to 39 s (bands at 127 k-points) on 16 vCPUs (AMD EPYC), summing to 85 s.", "Gaussian-process model of a hybrid's correction to the bands, 3 runs: 1 to 2 s each on 4 vCPUs (AMD EPYC), summing to 5 s.", "HSE06+SOC single point with band energies, 2 runs (10 atoms, 12 k-points, light settings): 76 s (bands at 20 k-points) and 1.9 min (bands at 26 k-points) on 16 vCPUs (AMD EPYC).", "r²SCAN+SOC single point with band energies, 2 runs (10 atoms, 48 k-points): 49 s (bands at 131 k-points) and 1.8 min (bands at 130 k-points) on 16 vCPUs (Intel Xeon).", "BoltzTraP2, band interpolation and Boltzmann transport, 3 runs (10 atoms, 6 bands): from 9 s (243 irreducible k-points) to 11 s (401 irreducible k-points) on 4 vCPUs (AMD EPYC), summing to 30 s.", "BoltzTraP2, band interpolation and search for valleys (10 atoms, 6 bands, 146 irreducible k-points): 3 s on 4 vCPUs (AMD EPYC).", "Together these used 2.0 vCPU-hours."]}}